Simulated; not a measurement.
{"formula": "AgTi(SO4)2", "space_group": "C2/m", "property": "relaxed structure and formation energy", "method": {"name": "r²SCAN+U (U = 1.4 eV on Ti)", "program": "dft", "known_error": "On oxides and halides with a U in our tests, it missed measured formation enthalpies by 0.03 eV per atom and volumes by 1% on average. Its competing phases and elements may have used any of our builds. Put on one zero, their energies agreed within 0.13 meV per atom in nine of ten, but about one magnetic run in fifty ended in another state."}, "notes": ["The hull is built from a list of measured and predicted phases of these elements, in the same method. Most of those were relaxed by a learned potential and then loosely by DFT, which in a few left the potential's cell as it was.", "The energies of the metals with a U, and of O₂, F₂ and Cl₂, each have a shift that is fitted to measured formation enthalpies.", "A label such as O1 counts that element's sites, in the structure's order.", "Through its 6 O, Ag shares edges with 2 Ti, and corners with 6 S. Through its 6 O, Ti shares edges with 2 Ag, and corners with 6 S. Through its 4 O, S shares corners with 3 Ag and 3 Ti.", "The formation energy is relative to fcc Ag, Ti's fitted energy, orthorhombic S₈ and O₂'s fitted energy.", "Our list of phases has no other structure of this formula, so none was compared.", "Its gap is called direct or indirect in the zone of the magnetic cell, which is twice as large as the crystal's primitive cell and folds its bands.", "In our tests on six oxides and oxyhalides of Ti or V with one d electron, the gap in r²SCAN with a U was 0.1 to 0.7 eV too narrow in three, but about 0.8 too wide in the three whose measured gaps are only 0.1 to 0.2 eV.", "r²SCAN+U can choose the wrong magnetic order, or give one to a crystal that really has none.", "A U can give moments to a compound with one d electron that really has none, as it does the metal SrVO₃, and VO₂, whose ions really pair."], "caution": "Some of these results are doubtful; see the notes after them.", "values": {"formation_energy_eV_per_atom": -1.783, "energy_above_hull_meV_per_atom": 16, "band_gap_eV": 1.98, "gap_is_direct": true, "least_direct_gap_eV": 1.98, "density_g_per_cm3": 3.66, "volume_Å3_per_atom": 13.15, "magnetic_order": "antiferromagnetic", "kind_of_order_is_decided_in_this_method": true, "net_moment_μB_per_formula_unit": 0.0, "dimensions_of_bonding": 3, "is_polar": false, "nearest_neighbours_Å": {"S–O": 1.44, "Ti–O": 2.01, "Ag–O": 2.38}, "neighbours": {"Ag": "6 O (2 at 2.38 and 4 at 2.63 Å)", "Ti": "6 O (2 at 2.01 and 4 at 2.06 Å) [TiO₆ octahedron]", "S": "4 O (1 at 1.44, 1 at 1.48 and 2 at 1.50 Å)", "O1": "1 S at 1.48 Å and 1 Ti at 2.01 Å (S–O–Ti 143°)", "O2": "1 S at 1.44 Å and 1 Ag at 2.38 Å (S–O–Ag 134°)", "O3": "1 S at 1.50 Å, 1 Ti at 2.06 Å (S–O–Ti 136°) and 1 Ag at 2.63 Å"}, "shortest_distances_of_other_pairs_Å": {"Ag–Ti": 3.62}, "lowest_mixture_of_other_formulas": [{"formula": "Ti(SO4)2", "space_group": "P-3", "share_of_atoms": 0.583, "formation_energy_eV_per_atom": -1.949, "structure_is_from": "our own calculations"}, {"formula": "TiO(SO4)", "space_group": "C2/c", "share_of_atoms": 0.212, "formation_energy_eV_per_atom": -2.274, "structure_is_from": "the Materials Project"}, {"formula": "Ag3SO4", "space_group": "Fm-3m", "share_of_atoms": 0.182, "formation_energy_eV_per_atom": -0.975, "structure_is_from": "our own calculations"}, {"formula": "Ag2S", "space_group": "Cmcm", "share_of_atoms": 0.023, "formation_energy_eV_per_atom": -0.125, "structure_is_from": "the Materials Project"}], "energy_above_that_mixture_meV_per_atom": 16}, "structure": {"cell": {"a": 8.233, "b": 5.297, "c": 7.236, "beta": 90.23}, "sites": [["Ag", "2a", 0, 0, 0], ["Ti", "2c", 0, 0, 0.5], ["S", "4i", 0.3528, 0, 0.2815], ["O", "4i", 0.2378, 0, 0.4388], ["O", "4i", 0.2749, 0, 0.1025], ["O", "8j", 0.0413, 0.2718, 0.6989]], "relaxed_in": "r²SCAN+U (U = 1.4 eV on Ti)", "before_relaxation": {"source": "a calculated one from the Alexandria database", "space_group": "C2/m", "cell": {"a": 8.443, "b": 5.32, "c": 7.589, "beta": 94.16}, "sites": [["Ag", "2a", 0, 0, 0], ["Ti", "2c", 0, 0, 0.5], ["S", "4i", 0.3385, 0, 0.2889], ["O", "4i", 0.2274, 0, 0.4329], ["O", "4i", 0.259, 0, 0.1118], ["O", "8j", 0.0568, 0.2714, 0.6885]]}}, "notes_on_the_results": {"notes": ["DFT reaches this structure both by itself and after a learned potential has taken the relaxation's first steps. No distortion of lower symmetry was looked for, except any that an order of spins or orbitals brings, so the crystal may be unstable against one.", "Occupations of the d shells' natural orbitals, out of 1 for each spin, with U = 1.4 eV on Ti: Ti, majority 0.98, 0.20, 0.19, 0.10 × 2 and minority 0.19, 0.18, 0.09 × 2, 0.05.", "The electrons with a U may settle in several states, and this is the lowest that a search found in this cell."]}, "run_times": {"relaxation_and_ground_state": ["The learned potential PET-MAD, first guess at the structure, which DFT may not use (12 atoms): 18 s on 4 vCPUs (AMD EPYC).", "r²SCAN+U single point, 13 runs: from 8 s (12 atoms, 60 k-points, light settings) to 32 s (24 atoms, 30 k-points, spin-polarised, light settings) on 4 vCPUs (AMD EPYC), summing to 3.6 min.", "r²SCAN+U single point, 13 runs (spin-polarised): from 11 s (24 atoms, 36 k-points, light settings) to 42 s (24 atoms, 144 k-points) on 16 vCPUs (AMD EPYC), summing to 3.7 min.", "r²SCAN+U search for the lowest filling of the orbitals, 3 runs (spin-polarised, light settings): from 24 s (24 atoms, 8 k-points) to 37 s (12 atoms, 18 k-points) on 4 vCPUs (AMD EPYC), summing to 93 s.", "r²SCAN+U relaxation, 5 runs (spin-polarised): from 10 s (12 atoms, 48 k-points, 2 steps) to 39 s (24 atoms, 30 k-points, 11 steps) on 16 vCPUs (AMD EPYC), summing to 1.7 min.", "r²SCAN+U single point with band energies, 2 runs (24 atoms, 144 k-points, spin-polarised): 32 s (bands at 33 k-points) and 61 s (bands at 132 k-points) on 16 vCPUs (AMD EPYC).", "Together these used 2.2 vCPU-hours."]}}